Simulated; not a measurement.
{"formula": "C4H6O3S2", "space_group": "P2_1/c", "property": "effective masses", "method": {"name": "r²SCAN+rVV10 without spin–orbit coupling or phonons, as the bare bands' conductivity masses, averaged over each edge's carriers at 300 K", "program": "The DFT code and BoltzTraP2 26.3.1"}, "notes": ["A carrier's mass is the harmonic mean over directions.", "The distance to the next band is the least at one k-point, among the states within 0.1 eV of the edge.", "A density-of-states mass gives the effective density of states at 300 K, and can lie under the conductivity mass where a band isn't parabolic.", "Values are capped at 50 mₑ. A heavier mass is only rough, and the interpolation's noise can make it far too light.", "Coordinates of k are in the reciprocal axes of the conventional cell.", "The remaining notes are on the crystal's structure and ground state.", "In a crystal of molecules, the gap in r²SCAN+rVV10 was typically 35 to 45% narrower than by G₀W₀ in our tests."], "values": {"electron_mass_mₑ": 16, "electron_masses_by_direction_mₑ": {"along a": 6.1, "along b": "over 50", "normal to the ab plane": "over 50"}, "electron_density_of_states_mass_mₑ": 14, "effective_density_of_conduction_states_at_300_K_per_cm3": 1.3e+21, "conduction_bottom_at": "near k = (0.02, 0, −0.27)", "distance_to_the_next_conduction_band_eV": 0.0, "hole_mass_mₑ": 6.1, "hole_masses_by_direction_mₑ": {"at 7° from a": 3.7, "along b": 5.7, "at 7° from the normal to the ab plane": 22}, "hole_density_of_states_mass_mₑ": 5.3, "effective_density_of_valence_states_at_300_K_per_cm3": 3.1e+20, "valence_top_at": "Γ", "distance_to_the_next_valence_band_eV": 0.0}, "structure": {"cell": {"a": 6.947, "b": 10.56, "c": 8.982, "beta": 93.19}, "sites": [["C", "4e", 0.0452, 0.2305, 0.1183], ["C", "4e", 0.2482, 0.6652, 0.7303], ["C", "4e", 0.2958, 0.1341, 0.9889], ["C", "4e", 0.3546, 0.5932, 0.8545], ["H", "4e", 0.133, 0.6053, 0.6815], ["H", "4e", 0.2817, 0.2044, 0.9002], ["H", "4e", 0.3185, 0.0402, 0.9433], ["H", "4e", 0.3465, 0.686, 0.6424], ["H", "4e", 0.412, 0.1604, 0.0694], ["H", "4e", 0.4931, 0.06, 0.3943], ["O", "4e", 0.1176, 0.3752, 0.5628], ["O", "4e", 0.3813, 0.6337, 0.9818], ["O", "4e", 0.4179, 0.0162, 0.3092], ["S", "4e", 0.1272, 0.1254, 0.6009], ["S", "4e", 0.155, 0.6848, 0.2836]], "relaxed_in": "r²SCAN+rVV10", "starting_structure": "a measured one from the Crystallography Open Database"}, "ground_state": {"method": "r²SCAN+rVV10", "program": "dft", "energy_above_hull_meV_per_atom": 212, "magnetic_order": "none"}, "notes_on_the_results": {"notes": ["The conduction band comes within 0.02 eV of its bottom at Γ too.", "Electrons, whose edge lies at a point near k = (0.02, 0, −0.27): 6.08 mₑ along a, 76 along b and 170 normal to the ab plane, with a harmonic mean of 16.4. Their band comes within 0.02 eV of that edge at Γ, where the gap counts as direct. Their density-of-states mass, with all bands and valleys, is 13.9 mₑ. At the edge's own wavevector, the next band lies 0.02 eV higher. Among the states within 0.1 eV of the edge, that vertical distance falls to zero.", "The remaining notes are on the crystal's structure and ground state.", "Its volume ends 5% smaller than in the measured structure from which it began. The calculation leaves out thermal and zero-point expansion."], "on_the_method": {"known_error": "We have no test on crystals of molecules or on bands as narrow as its electrons' and holes', whose masses depend strongly on the functional, and whose real carriers often hop as small polarons."}}, "run_times": {"this_property": ["r²SCAN+rVV10 single point with band energies, 6 runs (60 atoms, 16 k-points): from 10 s (bands at 32 k-points) to 51 s (bands at 176 k-points) on 16 vCPUs, summing to 2.9 min.", "BoltzTraP2, band interpolation and Boltzmann transport (60 atoms, 10 bands, 232 irreducible k-points): 3 s on 4 vCPUs (AMD EPYC).", "Together these used 46 vCPU-minutes."]}}